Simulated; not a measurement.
{"material": "amorphous HfO₂", "defect": "interstitial K", "method": "These results are calculated by density functional theory, in the hybrid HSE06 unless a key names another functional. The film is modelled by 6 periodic cells, with no surface, which were chosen from 12 for a low energy and a wide gap. First the learned potential PET-MAD-S 1.6 quenched them from the melt at about 70 K/ps, with springs to keep hot anions from pairing. r²SCAN then aged each by keeping whichever of over 100 local disturbances lowered it, and r²SCAN+rVV10 relaxed it to zero stress. Plain r²SCAN then relaxed its atoms once more. Each site is a random hollow of a cell. The film only relaxes about the defect, and isn't melted or annealed with it, so an impurity that was there during growth may be bonded otherwise. The search can move the defect by a bond or more, and to another place at each charge. Our plane-wave PAW DFT code relaxed each charge at fixed volume and spin, first in r²SCAN (500 eV) from distorted starts and from the neighbouring charges' structures, and then in HSE06 (450 eV) from the best of those, at Γ. Spin–orbit coupling and zero-point motion are left out. Charged cells have Kumagai and Oba's correction, and vertical levels that of Gake et al., both in our own code, with the film's dielectric constants from perturbation theory in r²SCAN, at Γ in one to three of its cells.", "known_error": "In our tests, mostly on vacancies, H and main-group guests in oxides and nitrides, a site's thermodynamic level in HSE06 moved by 0.05 eV in VASP at the same structures (root mean square), by 0.2 in a cell four times as large, and by 0.2 with 60% more starts, which moved a mean of six sites by 0.1. Most hardly moved, and a few by 1 eV or more. Those starts moved HSE06's vertical levels by 0.4 eV, and formation energies in both HSE06 and r²SCAN by 0.2, apart from two sites in Si₃N₄. Where we compared them, HSE06's gaps of such cells lay from about 1.5 eV under measured ones (SiO₂ and AlN) to about 1 over (Nb₂O₅), so whether a level near an edge is in a real film's gap isn't settled.", "check_against_measurements": "In HSE06, eleven vertical levels in amorphous oxides were 0.9 eV from measured absorption, photoemission and detrapping energies (root mean square), which misses our bar of 0.6, though an absorption also has the attraction that these leave out. The error in a change was 1.2 eV, against 2.1 for predicting none. HSE06's thermodynamic levels in two silicate glasses failed against redox potentials in melts: under 80% of pairs were in order, and changes were worse than predicting none. A melt compensates each charge and these cells don't, and the errors follow the defect's charge, by about 1 eV for each unit.", "definitions": "A level is the Fermi level at which two relaxed charges are equal in energy, whatever barrier lies between them. A vertical level keeps the atoms of its first charge, and has no attraction between electron and hole. Each method's edges are its own highest filled and lowest empty levels of the same cell with nothing added. They can be tail states, and they and the film's own traps can lie on the miscoordinated atoms that a fast quench leaves. U is the level at which a charge gains an electron less that at which it loses one. It is given only at sites where every carrier is on or beside the defect, and the spin on the K changes in both steps with no bond between anions made or broken, so its mean needn't be the difference of the mean levels. A carrier counts as spread if under about half of it lies in a sphere of 15 atoms' volume. So small a cell can't hold a shallow, hydrogen-like state. A state with no unpaired electron is spin-restricted. Each method has its own state of each charge, which is the lowest that it found, except that one with a spread carrier has to be 0.7 eV lower to count, and one with a carrier trapped elsewhere 0.5 eV. Charges that weren't tried can be lower, as the film itself can trap further carriers. A bond is any contact within 0.45 Å of the covalent radii's sum that no third atom bridges at over 80°. Formation energies have the Fermi level at the method's own valence edge, and exchange atoms with bcc K. They leave out what the glass itself gained, where undoing the defect shows a gain. If the K held all the change, its formal valence would be the charge. An atom's spin or share is that in its Voronoi cell.", "charges_tried": ["+1", "0"], "site": "1 of 6", "place_angstrom": [8.16, 2.79, 3.84], "the_host_cells_atoms_by_number_of_bonds_in_r2scan": {"Hf": {"6": 14, "7": 14, "8": 8}, "O": {"2": 1, "3": 41, "4": 29, "5": 1}}, "structure_before_relaxing_made_from_the_r2scan_host": {"lattice_angstrom": [[10.566, 0.143, -0.157], [0.142, 10.863, -0.103], [-0.16, -0.101, 11.085]], "positions_angstrom": {"Hf1": [2.83, 9.88, 4.2], "Hf2": [1.1, 7.46, 5.82], "Hf3": [1.39, 3.92, 6.67], "Hf4": [3.85, 0.9, 6.82], "Hf5": [7.63, 8.93, 0.02], "Hf6": [0.51, 0.97, 2.54], "Hf7": [5.43, 5.91, 0.82], "Hf8": [6.88, 2.79, 9.57], "Hf9": [0.2, 3.37, 9.79], "Hf10": [7.76, 5.95, 9.0], "Hf11": [4.7, 8.28, 9.58], "Hf12": [6.27, 1.46, 5.02], "Hf13": [2.4, 4.17, 1.29], "Hf14": [4.3, 10.54, 1.34], "Hf15": [9.91, 8.02, 3.05], "Hf16": [9.15, 10.54, 5.29], "Hf17": [3.37, 2.3, 9.87], "Hf18": [4.66, 7.24, 6.59], "Hf19": [7.89, 0.35, 2.36], "Hf20": [9.37, 0.56, 10.02], "Hf21": [6.86, 10.21, 8.13], "Hf22": [10.09, 8.23, 8.78], "Hf23": [8.76, 3.55, 6.16], "Hf24": [6.33, 8.5, 3.11], "Hf25": [0.06, 4.59, 3.46], "Hf26": [2.98, 2.38, 4.25], "Hf27": [1.3, 10.69, 7.79], "Hf28": [5.25, 2.62, 1.64], "Hf29": [8.43, 3.65, 1.19], "Hf30": [0.07, 6.25, 0.44], "Hf31": [7.87, 7.48, 5.91], "Hf32": [2.57, 5.91, 9.0], "Hf33": [5.49, 4.24, 6.86], "Hf34": [1.37, 9.25, 11.39], "Hf35": [6.95, 5.21, 3.91], "Hf36": [3.57, 5.76, 3.68], "O37": [3.37, 9.23, 10.92], "O38": [9.57, 8.49, 5.09], "O39": [4.22, 0.54, 4.81], "O40": [8.63, 4.25, 3.15], "O41": [2.27, 2.12, 6.36], "O42": [9.65, 5.28, 9.69], "O43": [1.65, 5.54, 2.61], "O44": [7.63, 1.1, 8.89], "O45": [7.4, 4.0, 7.93], "O46": [3.64, 5.94, 1.58], "O47": [0.39, 12.24, 8.94], "O48": [6.81, 3.52, 5.24], "O49": [5.11, 5.43, 5.17], "O50": [10.19, 3.73, 7.6], "O51": [8.99, 2.66, 10.37], "O52": [10.46, 3.65, 5.08], "O53": [4.62, 2.68, 5.79], "O54": [3.1, 7.26, 5.18], "O55": [4.35, 1.15, 11.2], "O56": [5.33, 8.9, 7.7], "O57": [0.48, 11.11, 0.58], "O58": [2.15, -0.59, 2.12], "O59": [1.9, 2.61, -0.04], "O60": [2.14, 3.74, 8.69], "O61": [1.23, 8.68, 4.12], "O62": [7.28, 10.46, 4.15], "O63": [7.04, 4.73, 10.56], "O64": [3.84, 1.41, 2.5], "O65": [6.16, 7.8, 1.01], "O66": [2.97, 0.69, 8.67], "O67": [1.38, 2.88, 2.81], "O68": [6.01, 9.84, 10.01], "O69": [10.43, 4.32, 0.96], "O70": [8.49, 10.78, 0.35], "O71": [8.93, 7.05, 7.67], "O72": [0.64, 8.7, 7.35], "O73": [0.51, 8.13, 1.46], "O74": [8.61, 9.6, 9.19], "O75": [5.5, 6.5, 3.01], "O76": [8.98, 7.48, 10.52], "O77": [10.68, 6.4, 4.44], "O78": [6.57, 1.85, 3.04], "O79": [4.28, 3.85, 0.23], "O80": [2.4, 4.37, 4.91], "O81": [1.57, 5.08, 10.73], "O82": [3.95, 5.31, 7.51], "O83": [3.97, 3.81, 2.96], "O84": [7.83, 7.12, 3.82], "O85": [8.25, 5.44, 5.61], "O86": [5.99, 8.08, 5.23], "O87": [9.84, 10.76, 3.3], "O88": [0.06, 11.17, 6.43], "O89": [6.11, -0.6, 1.78], "O90": [9.62, 6.34, 2.04], "O91": [6.39, 6.3, 7.3], "O92": [4.21, 6.37, 10.19], "O93": [3.28, 7.69, 8.19], "O94": [6.61, 7.43, 9.67], "O95": [6.91, 2.36, 0.45], "O96": [5.85, 0.65, 6.95], "O97": [9.22, 1.97, 2.02], "O98": [1.09, 7.4, 10.07], "O99": [8.2, 1.56, 5.74], "O100": [6.47, 4.42, 1.95], "O101": [8.0, 9.49, 6.66], "O102": [0.52, 9.84, 9.56], "O103": [8.29, 8.94, 2.13], "O104": [1.32, 5.94, 7.26], "O105": [1.69, 0.76, 4.18], "O106": [2.78, 10.13, 6.31], "O107": [4.37, 9.18, 3.05], "O108": [5.03, 2.86, 8.65], "K109": [8.16, 2.79, 3.84]}}, "gap_in_hse06_ev": 5.63, "gap_in_r2scan_ev": 4.49, "levels": [{"charges": "+1/0", "above_valence_edge_in_hse06_ev": 4.56, "below_conduction_edge_in_hse06_ev": 1.08, "above_valence_edge_in_r2scan_ev": 3.74, "notes_on_hse06": ["Here a carrier lies mainly on the film's atoms beyond the defect's first neighbours at charge 0, in a trap that the film has anyway or that the defect made."]}], "states_in_hse06": [{"charge": "+1", "unpaired_electrons": 0, "lowest_of_the_charges_tried_at_fermi_levels": "below 4.56 eV", "formation_energy_in_r2scan_ev": -1.47, "correction_included_in_hse06_ev": 0.27, "bonds_of_the_added_K": "O at 2.31, O at 2.38, O at 2.50, O at 2.53, O at 2.56, O at 2.56, O at 2.77, O at 3.03, O at 3.10 Å", "unpaired_electrons_tried_in_either_method": [0], "starts": {"HSE06": 2, "r²SCAN": 7}, "largest_force_ev_per_angstrom": 0.025, "relaxed_positions_of_atoms_that_moved_over_0.15_angstrom": {"Hf6": [1.5, 1.26, 1.82], "Hf13": [2.48, 4.31, 1.29], "Hf14": [4.46, 10.43, 1.09], "Hf15": [9.93, 8.16, 3.12], "Hf16": [8.98, 10.42, 5.4], "Hf19": [8.0, 0.24, 2.4], "Hf25": [0.08, 4.77, 3.44], "Hf29": [8.52, 3.46, 1.31], "O37": [3.35, 9.16, 10.78], "O38": [9.57, 8.44, 5.24], "O39": [4.21, 0.66, 4.7], "O41": [2.19, 2.13, 6.21], "O52": [10.46, 3.99, 5.19], "O58": [2.34, -0.66, 1.88], "O59": [1.94, 2.51, 0.14], "O63": [6.86, 4.78, 10.47], "O64": [3.66, 1.46, 2.21], "O65": [6.03, 7.85, 0.94], "O67": [1.48, 3.08, 2.84], "O77": [10.73, 6.54, 4.4], "O87": [9.65, 10.37, 3.46], "O101": [7.88, 9.4, 6.75], "O105": [1.81, 0.8, 3.82], "K109": [10.32, 1.79, 4.3]}}, {"charge": "0", "unpaired_electrons": 1, "carriers": "some trapped elsewhere in the film", "lowest_of_the_charges_tried_at_fermi_levels": "above 4.56 eV", "formation_energy_in_r2scan_ev": 2.26, "bonds_of_the_added_K": "O at 2.31, O at 2.39, O at 2.46, O at 2.51, O at 2.60, O at 2.62, O at 2.75, O at 3.08, O at 3.12 Å", "atoms_with_most_spin": [{"atom": "Hf6", "spin": 0.35, "from_the_added_atom_angstrom": 3.2, "bonds": "O at 1.96, O at 2.12, O at 2.13, O at 2.16, O at 2.17, O at 2.18 Å"}, {"atom": "Hf14", "spin": 0.14, "from_the_added_atom_angstrom": 5.8, "bonds": "O at 1.99, O at 2.05, O at 2.13, O at 2.13, O at 2.18, O at 2.28, O at 2.79 Å"}], "unpaired_electrons_tried_in_either_method": [1], "starts": {"HSE06": 2, "r²SCAN": 16}, "largest_force_ev_per_angstrom": 0.025, "relaxed_positions_of_atoms_that_moved_over_0.15_angstrom": {"Hf6": [1.63, 1.19, 1.74], "Hf13": [2.47, 4.32, 1.3], "Hf14": [4.38, 10.45, 1.12], "Hf15": [9.93, 8.16, 3.12], "Hf16": [8.99, 10.42, 5.39], "Hf25": [0.1, 4.75, 3.45], "Hf29": [8.51, 3.51, 1.29], "O37": [3.38, 9.09, 10.82], "O38": [9.57, 8.44, 5.24], "O41": [2.2, 2.13, 6.23], "O52": [10.47, 3.95, 5.18], "O55": [4.51, 1.18, 11.09], "O58": [2.3, -0.8, 2.03], "O59": [1.93, 2.58, 0.11], "O63": [6.87, 4.78, 10.47], "O64": [3.73, 1.43, 2.27], "O67": [1.53, 3.06, 2.8], "O87": [9.64, 10.36, 3.45], "O101": [7.89, 9.4, 6.75], "O105": [1.84, 0.81, 3.83], "K109": [10.32, 1.78, 4.19]}}]}